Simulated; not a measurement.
{"formula": "K2LiAlF6", "space_group": "Fm-3m", "property": "spin–orbit splittings at the band edges", "method": {"name": "r²SCAN with spin–orbit coupling", "program": "dft", "known_error": "In our tests on 11 semiconductors with no atom heavier than tellurium, r²SCAN's split-off energies were typically 5% under the measured ones (in Carrier and Wei, arXiv:cond-mat/0403409), while its gaps are usually too narrow, and its spin splittings have had only one test against measurement (Sakano et al., arXiv:1205.3005)."}, "notes": ["The bands, and so the gap, were made self-consistent with spin–orbit coupling, with no atom moved.", "The crystal has an inversion, which with time reversal keeps every level twofold, so no band's spins are split.", "The remaining notes are on the crystal's structure and ground state.", "The gap of a halide in r²SCAN is typically 25 to 35% too narrow, by our tests."], "values": {"r²SCAN_gap_without_the_coupling_eV": 8.89, "r²SCAN_gap_with_the_coupling_eV": 8.88, "valence_top_at": "Γ", "conduction_bottom_at": "Γ", "valence_split_off_energy_eV": 0.033, "valence_spin_splitting_meV": 0, "valence_spin_splitting_coefficient_α_eV_Å": 0, "conduction_spin_splitting_meV": 0, "conduction_spin_splitting_coefficient_α_eV_Å": 0}, "structure": {"cell": {"a": 7.816}, "sites": [["K", "8c", 0.25, 0.25, 0.25], ["Li", "4a", 0, 0, 0], ["Al", "4b", 0.5, 0.5, 0.5], ["F", "24e", 0.2671, 0, 0]], "relaxed_in": "r²SCAN", "starting_structure": "a measured one from the Crystallography Open Database"}, "ground_state": {"method": "r²SCAN", "program": "dft", "energy_above_hull_meV_per_atom": 0, "magnetic_order": "none"}, "notes_on_the_results": {"notes": ["Without the coupling, the valence edge at Γ is a threefold level. With it, the edge there is fourfold, counting spins, and a twofold level lies 33 meV lower, which is the split-off energy.", "Without the coupling, the conduction edge isn't a threefold level that lies clear of the other bands, so it gets no split-off energy."]}, "run_times": {"this_property": ["r²SCAN+SOC single point with band energies (10 atoms, 4×4×4 k-mesh, with a search for the band edges over many further k-points): 5 s on 16 vCPUs (AMD EPYC)."]}}